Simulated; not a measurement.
{"formula": "Zr3Co", "space_group": "Cmcm", "property": "phonon-limited electrical resistivity", "method": {"name": "An attempt at harmonic phonons and their coupling to the electrons by linear response in r²SCAN, without spin–orbit coupling, and then at the Boltzmann equation, whose result our own script scales to the converged plasma energy", "program": "dft", "known_error": "In our tests it gave 0.35 to 1.6 times the measured resistivities of 37 compounds, and typically 0.85 times."}, "notes": ["Spin fluctuations are left out, and if they are strong here they would add to the resistivity.", "The remaining notes are on the crystal's structure and ground state.", "r²SCAN puts the magnetic metals Cr, Fe and Co too low in energy beside many of their compounds, so one that has been made can seem unstable, most of all where that element is among its competing phases.", "r²SCAN can give a metal moments that are too large, or that the real one lacks, and can choose the wrong order."], "caution": "Some of these results are doubtful; see the notes after them.", "structure": {"cell": {"a": 3.201, "b": 10.823, "c": 9.206}, "sites": [["Zr", "4c", 0, 0.083, 0.25], ["Zr", "8f", 0, 0.3666, 0.0557], ["Co", "4c", 0, 0.7746, 0.25]], "relaxed_in": "r²SCAN", "starting_structure": "a measured one from the Crystallography Open Database"}, "values": {"resistivity_300K_microohm_cm": null}, "ground_state": {"method": "r²SCAN", "program": "dft", "energy_above_hull_meV_per_atom": 24, "magnetic_order": "antiferromagnetic"}, "notes_on_the_results": {"notes": ["No value is given. The ground state has moments, which a run in PBEsol didn't keep, and this calculation is of the crystal without them.", "The run's numbers follow all the same. They may be far off.", "The DFT code relaxed the crystal again in r²SCAN, where its volume is 0.7% smaller and its cell's proportions change by 3%. Linear response gave its harmonic phonons and their coupling to the electrons, on a mesh that stands for a supercell 13 Å wide. The electrons' smearing of 0.4 eV, with which the phonons were calculated, can hide a weak charge-density wave. For the sums over the Fermi surface, the phonons and their coupling were interpolated onto a much denser mesh.", "By the Boltzmann equation, phonons give a perfect crystal 144 μΩ cm at 300 K, as the inverse of its mean conductivity. It is 87.7 along a, 209 along b and 216 along c.", "Carriers, in r²SCAN: a plasma energy of 2.91 eV, 1.32 states per eV per atom at the Fermi level, and a root mean square speed of 0.22 × 10⁶ m/s. The plasma energy is a root mean square over directions. It is 3.69 along a, 2.50 along b and 2.36 along c. The density of states is averaged over much less than 0.1 eV, and a mean over that range differs from it.", "Scattering: λ = 1.21, and λ_tr = 1.10 with each collision counted by how much it turns the current. Half of λ_tr comes from phonons under 14.8 meV. The lifetime, by Drude's formula, is 4.00 fs.", "In μΩ cm, the resistivity is 1207 λ_tr over the square of the plasma energy in eV, times 0.97 for how fully 300 K excites the phonons, and times 0.95 for the rest: the current favours the states that scatter least, and the bands change within kT of the Fermi level. With only the temperature and the phonons' excitation changed, as in Ziman's formula, it rises by 0.353% per K at 300 K, and falls to 25.4 μΩ cm at 77 K, where that formula errs high. Half of the resistivity at 77 K comes from phonons under 13.0 meV.", "The mean free path, weighted by the current, is 1.29 nm. That is so short that a real crystal's resistivity would begin to saturate, below this value. A square wire 8 nm wide along a, the best of three directions at right angles, would have 96.5 μΩ cm, if its walls scatter every electron diffusely. Wires in other directions may differ: in our two tests on cubic metals, they gave up to 7% more in NiAl, and about twice as much in ReO₃.", "By Drude's formula, the resistivity is scaled from the plasma energy on the Fermi surface's mesh to the converged one. The mean free path isn't scaled, and its change with the mesh isn't given. With an eighth of the points on the mesh for the Fermi surface, the resistivity comes out within 1%, and the wire's differs by under 1%. The full mesh's density of states is within 3% of the converged one. The phonons' own mesh wasn't refined. At q = (0, 0, 0.5), q = (0, 1, 0.5) and q = (0.5, 0.5, 0) in the reciprocal axes of the cell that is given, where a distortion would double the primitive cell, the phonons are merely interpolated, so an instability there could be missed.", "The remaining notes are on the crystal's structure and ground state.", "Learned potentials relaxed some other structures of this formula and put them higher, and DFT didn't calculate them, so one may still be lower."]}, "run_times": {"this_property": ["r²SCAN single point, 2 runs (8 atoms): 9 s (80 k-points) and 25 s (600 k-points) on 4 vCPUs (Intel Xeon).", "r²SCAN relaxation (8 atoms, 288 k-points, 7 steps): 14 s on 16 vCPUs (AMD EPYC).", "r²SCAN DFPT electron–phonon coupling with its ground state, Boltzmann resistivity and Eliashberg equations (8 atoms, 96 k-points, 12-point q-mesh, 2,592-point fine k- and q-mesh): 63 min on 60 vCPUs (Intel Xeon).", "Together these used 63 vCPU-hours."]}}